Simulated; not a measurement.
{"formula": "Ti5VGa6", "space_group": "Immm", "property": "electric field gradients and quadrupole couplings", "method": {"name": "r²SCAN", "program": "dft", "known_error": "In our tests on 74 crystals, none a known magnet or with a U, 83 quadrupole couplings lay typically 10% from the measured ones, but small ones can be far off, and in four salts with nearly degenerate d orbitals Fe's Mössbauer splittings were mostly 1.6 to 3 times too large."}, "notes": ["The gradients are for atoms at rest. Vzz is the tensor's principal value of largest size. A coupling is the size of eQVzz/h, for the isotope's tabulated quadrupole moment Q (Stone, IAEA, INDC(NDS)-0833, 2021). A site's number counts its element's sites in the structure's order.", "The gradients are those of the magnetic state, whose order, uneven filling of the orbitals or slight distortion can give a site a gradient or an asymmetry that the structure's symmetry forbids. Where it makes a site's atoms differ, the largest is given. An NQR line leaves out the hyperfine field of that order, which would split it.", "The remaining notes are on the crystal's structure and ground state.", "r²SCAN can give a metal moments that are too large, or that the real one lacks, and can choose the wrong order."], "caution": "Some of these results are doubtful; see the notes after them.", "values": {"sites": {"Ti1": {"Vzz_1e21_V_per_m2": 2.62, "asymmetry": 0.17, "isotope": "49Ti", "quadrupole_coupling_size_MHz": 15.7, "highest_NQR_line_MHz": 3.35}, "Ti2": {"Vzz_1e21_V_per_m2": 2.99, "asymmetry": 0.05, "isotope": "49Ti", "quadrupole_coupling_size_MHz": 17.9, "highest_NQR_line_MHz": 3.83}, "Ti3": {"Vzz_1e21_V_per_m2": 2.65, "asymmetry": 0.03, "isotope": "49Ti", "quadrupole_coupling_size_MHz": 15.8, "highest_NQR_line_MHz": 3.39}, "V": {"Vzz_1e21_V_per_m2": 2.02, "asymmetry": 0.59, "isotope": "51V", "quadrupole_coupling_size_MHz": 2.54, "highest_NQR_line_MHz": 0.525}, "Ga1": {"Vzz_1e21_V_per_m2": -8.28, "asymmetry": 0.14, "Vzz_axis": "along b", "isotope": "69Ga", "quadrupole_coupling_size_MHz": 34.2, "highest_NQR_line_MHz": 17.2}, "Ga2": {"Vzz_1e21_V_per_m2": -8.55, "asymmetry": 0.06, "Vzz_axis": "along b", "isotope": "69Ga", "quadrupole_coupling_size_MHz": 35.4, "highest_NQR_line_MHz": 17.7}}}, "structure": {"cell": {"a": 3.93, "b": 7.917, "c": 11.738}, "sites": [["Ti", "2a", 0, 0, 0], ["Ti", "4i", 0, 0, 0.3372], ["Ti", "4j", 0.5, 0, 0.1668], ["V", "2d", 0.5, 0, 0.5], ["Ga", "4h", 0, 0.2484, 0.5], ["Ga", "8l", 0, 0.2506, 0.1657]], "relaxed_in": "r²SCAN", "starting_structure": "a calculated one from the Alexandria database"}, "ground_state": {"method": "r²SCAN", "program": "dft", "energy_above_hull_meV_per_atom": 7, "magnetic_order": "antiferromagnetic"}, "notes_on_the_results": {"notes": ["By Löwdin's projections, Ga1's p orbital along the axis of Vzz holds 1.01 electrons, and the two across it 0.76 each on average; Ga2's p orbital along the axis of Vzz holds 1.01 electrons, and the two across it 0.76 each on average. These counts move charge from anions to cations, so they compare only between sites with like neighbours, and to about 0.03 electron. In our tests such counts followed large changes of a gradient, but not always those of about 10%.", "At Ti1, Ti2, Ti3 and V, a coarser mesh of k-points may change the gradient by up to a quarter, or by 0.04 × 10²¹ V/m² where it is small."]}, "run_times": {"this_property": ["r²SCAN single point with electric field gradients, 2 runs (24 atoms, spin-polarised): 90 s (270 k-points) and 2.6 min (528 k-points) on 16 vCPUs (AMD EPYC).", "r²SCAN single point (24 atoms, 270 k-points, spin-polarised): 84 s on 16 vCPUs (AMD EPYC).", "Together these used 87 vCPU-minutes."]}}